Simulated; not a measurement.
{"title": "Selective deposition: binding and first reactions of Ta(NtBu)(NMe₂)₃ [(tert-butylimido)tris(dimethylamido)tantalum] on amorphous SiO₂ with 4.1 OH per nm²", "notation": "A star marks what is bound to the surface. NtBu is tert-butylimido and NMe₂ is dimethylamido.", "series": [{"series": "Selective deposition: Ta(NtBu)(NMe₂)₃ [(tert-butylimido)tris(dimethylamido)tantalum] on each surface", "what_changes": "the surface"}, {"series": "Selective deposition: each precursor on amorphous SiO₂ with 4.1 OH per nm²", "what_changes": "the precursor"}], "method": {"slab": "The slab was cut from a glass that the learned potential PET-MAD-S 1.6 quenched from the melt, and that r²SCAN+rVV10 relaxed to zero stress. Its lower part is held, and the cut bonds there are capped with H or OH. That potential chose which silanols to condense, and annealed the top, and r²SCAN+rVV10 then chose among several forms. For this record DFT relaxed all but the 34 held atoms of the slab's 101 (Si₂₉H₁₂O₆₀), in a periodic cell of 12.05 by 12.04 Å at 91° (1.45 nm²) that is 32.5 Å high.", "dft": "Plane-wave PAW DFT, with a cutoff of 540 eV (around which the plane waves fade out), the Γ point alone, Gaussian smearing of 0.01 eV and a dipole correction. Each gas is one molecule in a box, at the same cutoff. Structures were converged on r²SCAN+rVV10's own forces, to 0.03 eV/Å unless a doubt says otherwise, by our optimiser, in which a learned potential only chooses the next point. Each energy is then a single point with a search for lower electronic states, magnetic ones included. The values in HSE06-D3(BJ), optB88-vdW, rev-vdW-DF2 and ωB97M-V are such single points on r²SCAN+rVV10's structures, and not those methods' own minima or saddles. The values on a finer k-mesh are single points on the same structures.", "search_for_poses": "Poses of the whole molecule were proposed by the learned potential PET-MAD-S 1.6.0 and another learned potential, from 240 starts and by brief heating. DFT relaxed 7 of the lowest. The bound state is the lowest that stayed whole, of those and of the reactions' own starts, and a lower one may exist.", "search_for_reactions": "The sorts of reaction were chosen by rule, from the molecule's groups and the face's sites. Each was searched with the potential PET-MAD (PET-MAD-S 1.6, learned from r²SCAN without spin), with D3(BJ) added, from many docked starts at a few sites of each kind and from the lowest poses, by climbing from half-made bonds and by driving them. A second search with a learned potential proposed further paths. DFT followed the likeliest paths of the likeliest sorts, going by their tops and by how firmly their products are held. A product is its own path's, and a lower one may lie at another site. A saddle has a negative curvature in DFT, and was followed down on both sides. No barrier was searched for between the gas, the bound state and a path's own start, unless its outcome or doubts say so. A lower path, or another reaction altogether, may exist.", "warnings": "The optimiser's points go through the program's interface for dynamics, which can warn of a trajectory's energy whenever the search jumps to an unrelated structure. A real change of electronic state at a given structure shows against its single point, and is then listed as a doubt.", "states": "All of these are r²SCAN+rVV10's, unless a key names another method. An atom's number is its place in the cell, and a bonded neighbour is any atom within about 1.3 times the sum of the covalent radii, which at a saddle can be a mere contact. Energies count from the surface before the step, with any arriving gas far away. An imaginary wavenumber is from DFT's curvature along a direction that the optimiser's model gave, so its size is a lower limit. A slab's gap and edges are those of the whole thin slab at its k-points, surface states and underside included, so they aren't the material's own. Where a molecule has no bound empty level, its LUMO is a state of its box. The dipole is the whole cell's, and is positive where its positive end is on top. Lists of vibrations hold the other atoms still, and so can give a smaller imaginary one. Positions are those of the molecule and the atoms that hold it, with the vacuum along +z."}, "known_errors": ["This method's transition states missed our check against measurements: r²SCAN+rVV10 put 18 of 19, mostly of small molecules on silicon and metals, lower against the gas than experiments do, and was off by 0.38 eV on average (76% of their mean size, or 3.7 decades in a rate at 250 °C), and rev-vdW-DF2 by 0.30 eV (59%). A second check judged r²SCAN+rVV10's mean errors by pass marks that we fixed beforehand. Its measurements are mostly of small molecules, and its desorptions mostly of weakly bound ones, near 200 K. The 55 free-energy barriers to desorption from metals were 22% off, mostly too high, which passes, but is no better than guessing one value for all (rev-vdW-DF2 was 30% off, mostly too low, and misses). Without Au and Ag r²SCAN+rVV10's error is 32%, which would miss. The 31 on bare oxides and graphite were 18% off, which passes (rev-vdW-DF2 was 29% off, and misses). The 20 prefactors of desorption were 1.5 decades off, mostly too high, which only just passes, but is no better than guessing one value for all. The 16 free-energy barriers to a first reaction on metals were 26% off, mostly too low, which misses (rev-vdW-DF2 was 26% off, mostly too low, and misses). The 14 free-energy barriers to a layer's decomposition on metals were 51% off, mostly too high, which misses, and is no better than guessing one value for all (rev-vdW-DF2 was 50% off, and misses). The worst was four times too high, in a perfect layer that left its fragments no free site, and 3 more layers gave no value. The 10 chances that a precursor reacts at a collision were 4.2 decades off, too high in 8, which misses, and is no better than guessing one value for all (rev-vdW-DF2 was 4.0 decades off, too high in 8, and misses). About half of those references are our estimates from the dose that saturates a face, whereas the calculation is for its best site. The 12 chances that H₂ or CH₄ reacts at a collision with a metal were 1.6 decades off, too high in 12, which passes (rev-vdW-DF2 was 1.0 decades off, too high in 10, and passes). The 43 full layers' densities were 27% off, which misses. On metals the outcome was right for 42 of 43 molecules that react on heating, and 18 of 27 that leave whole, which misses. Another 5 of its slowest cases hadn't ended. No rate was checked for a precursor of Mo, Ru or Hf, on a native oxide, or for any precursor on a layer.", "In r²SCAN+rVV10, 39 bound states moved by 0.02 eV on average (1% of the binding), and by 0.2 eV at most. The tops of 34 fastest reactions moved by 0.11 eV (11% of the barrier): four were lower by 0.1 to 0.5 eV, and three were higher, the worst by 0.8 and 1.2 eV. Once a slower reaction's top fell by 0.5 eV, which made it the fastest. Both searches share their potentials and their rules for sites, so they can miss the same path.", "Outside the rates, energies are electronic ones, extrapolated to no smearing, with no zero-point, thermal or entropy terms and no spin–orbit coupling. They hold for this slab and coverage, and the slab's size wasn't varied for this case.", "The face is one ideal slab, without steps, defects or impurities other than any that its description names, and it carries one such molecule in each cell.", "These are calculated steps on ideal slabs, and no forecast of whether or where a film grows, even where the methods agree. A rule that we built on such steps called 22 of 50 published cases of selective deposition rightly (44%), where always saying “no selectivity” gets 25.", "The SiO₂ slab isn't in its lowest form. The values here count from the slab as it was prepared, unless they say otherwise."], "doubts": ["This is one patch of 1.5 nm² of one glass, whose sites differ from each other and from other patches'. It has strained small rings, and hollows about 5 Å deep."], "binding": {"value": {"quantity": "adsorption energy, which is negative where it binds. With its sign turned it's the barrier to desorption, if none lies in the way of adsorption", "eV": {"r²SCAN+rVV10": -1.41, "HSE06-D3(BJ)": -1.52, "optB88-vdW": -1.71, "rev-vdW-DF2": -1.31, "ωB97M-V": -1.38, "r²SCAN+rVV10 on a finer k-mesh": -1.41}, "agreement": "The slab's 5 methods with dispersion agree on the sign, and span 0.40 eV, or 28% of r²SCAN+rVV10's value."}, "relaxed_poses_above_the_lowest_in_r²SCAN+rVV10_eV": "0.00 (it reacted), 0.03 (it reacted), 0.61, 0.61, 0.61 (it reacted), 0.62 (it reacted), 1.16. These are the relaxations' own energies, before any search for a lower magnetic state.", "held_by": "1 hydrogen bond between its N and the face's H", "shortest_distances_Å": {"its N to the face's H": 1.63}, "its_most_stretched_bond": "Ta–N, by 3%", "states": {"the surface alone": {"bonded_neighbours_Å": {"H101": "O100 0.96"}, "bader_charges_e": {"H101": 0.62}, "gap_eV": {"r²SCAN+rVV10": 6.22, "HSE06-D3(BJ)": 7.34}, "band_edges_from_the_vacuum_eV": {"r²SCAN+rVV10": {"highest_filled": -8.15, "lowest_empty": -1.93}, "HSE06-D3(BJ)": {"highest_filled": -9.09, "lowest_empty": -1.75}}, "dipole_e_Å": -0.49}, "the free molecule": {"bonded_neighbours_Å": {"Ta102": "N107 1.78, N127 1.98, N136 2.00, N118 2.00", "N107": "C104 1.43, Ta102 1.78"}, "bader_charges_e": {"Ta102": 2.5, "N107": -1.31}, "homo_lumo_gap_eV": {"r²SCAN+rVV10": 4.19, "HSE06-D3(BJ)": 4.85}}, "the bound molecule": {"bonded_neighbours_Å": {"H101": "O100 1.04", "Ta102": "N107 1.84, N118 1.97, N127 1.98, N136 1.98", "N107": "C104 1.45, Ta102 1.84"}, "bader_charges_e": {"H101": 0.63, "Ta102": 2.52, "N107": -1.35, "sum over the atoms from the gas": 0.14}, "gap_eV": {"r²SCAN+rVV10": 3.72, "HSE06-D3(BJ)": 4.56}, "dipole_e_Å": -0.1}}, "vibrations": {"method": "r²SCAN+rVV10, harmonic, with imaginary wavenumbers written as negative", "moving_atoms": "C10H28N4Ta", "zero_point_energy_less_the_reactants_eV": 0.03, "wavenumbers_per_cm": [3125, 3114, 3106, 3105, 3099, 3095, 3089, 3086, 3083, 3074, 3068, 3068, 3061, 3035, 3022, 3018, 3016, 3011, 3003, 2995, 2994, 2968, 2963, 2962, 2956, 2953, 2950, 2198, 1513, 1512, 1507, 1506, 1494, 1490, 1489, 1488, 1486, 1482, 1478, 1475, 1473, 1471, 1465, 1463, 1460, 1458, 1455, 1451, 1448, 1429, 1426, 1423, 1403, 1373, 1370, 1285, 1282, 1279, 1278, 1234, 1228, 1205, 1164, 1161, 1155, 1149, 1149, 1144, 1102, 1098, 1094, 1090, 1071, 1068, 1065, 1051, 1042, 980, 968, 965, 956, 939, 920, 905, 806, 594, 561, 554, 550, 503, 493, 396, 371, 342, 326, 320, 309, 307, 303, 290, 289, 275, 247, 240, 231, 230, 219, 209, 208, 205, 199, 184, 170, 153, 138, 123, 121, 100, 98, 80, 75, 62, 57, 54, 48, 42, 34, 20, 16]}, "positions_Å": "O100 -0.84 5.33 15.84; H101 -0.10 5.20 16.56; Ta102 2.60 5.42 17.41; C103 0.75 3.89 20.05; C104 -0.02 4.27 18.78; C105 -0.62 3.00 18.17; C106 -1.15 5.25 19.15; N107 0.88 4.90 17.83; H108 1.58 3.23 19.81; H109 0.09 3.39 20.77; H110 1.15 4.79 20.53; H111 -1.31 2.51 18.86; H112 0.19 2.30 17.93; H113 -1.17 3.25 17.25; H114 -1.72 5.54 18.27; H115 -1.83 4.80 19.87; H116 -0.72 6.15 19.59; C117 2.82 3.15 15.40; N118 3.23 4.49 15.78; C119 4.33 4.97 14.97; H120 3.63 2.43 15.60; H121 1.94 2.84 15.97; H122 2.58 3.09 14.34; H123 4.62 5.99 15.25; H124 4.06 4.99 13.91; H125 5.21 4.32 15.08; C126 4.06 7.96 17.41; N127 2.72 7.38 17.53; C128 1.76 8.35 18.05; H129 4.79 7.20 17.10; H130 4.39 8.37 18.36; H131 4.07 8.76 16.66; H132 0.77 7.92 18.08; H133 2.05 8.68 19.06; H134 1.73 9.25 17.41; C135 3.96 5.43 20.07; N136 3.89 4.80 18.77; C137 4.80 3.67 18.67; H138 3.29 6.29 20.13; H139 3.69 4.74 20.88; H140 4.98 5.79 20.27; H141 4.76 3.23 17.67; H142 5.83 3.99 18.85; H143 4.55 2.89 19.40"}, "reactions": [{"sort": "exchange of its NMe₂ with the face's O–H", "equation": "O–H* + Ta(NtBu)(NMe₂)₃ → O–Ta(NtBu)(NMe₂)₂* + HNMe₂", "reacting_bonds": {"where_the_path's_search_began": "at an OH bonded to one Si, with that group's own hydrogen", "bonds_to_form": ["H101–N127", "Ta102–O100"], "bonds_to_break": ["O100–H101"], "bonds_free_to_break_or_stay": ["Ta102–N127"]}, "outcome": "One saddle was found on the path. At the path's start a proton had already moved. Driven back in DFT, that met no clear barrier. The product has a lower form, which a learned potential found and DFT relaxed, and the way to it wasn't calculated.", "doubts": ["Some of these results are doubtful; see the notes after them."], "values": [{"quantity": "barrier, from the bound molecule to the highest saddle", "eV": {"r²SCAN+rVV10": 0.16, "HSE06-D3(BJ)": 0.13, "optB88-vdW": 0.12, "rev-vdW-DF2": 0.11, "ωB97M-V": 0.13, "r²SCAN+rVV10 on a finer k-mesh": 0.17}, "agreement": "The slab's 5 methods with dispersion span 0.05 eV, or 31% of r²SCAN+rVV10's value."}, {"quantity": "energy of the highest saddle, from the reactants apart", "eV": {"r²SCAN+rVV10": -1.24, "HSE06-D3(BJ)": -1.39, "optB88-vdW": -1.59, "rev-vdW-DF2": -1.2, "ωB97M-V": -1.25, "r²SCAN+rVV10 on a finer k-mesh": -1.24}, "agreement": "The slab's 5 methods with dispersion agree on the sign, and span 0.39 eV, or 31% of r²SCAN+rVV10's value."}, {"quantity": "reaction energy with all the products on the surface, from the reactants apart", "eV": {"r²SCAN+rVV10": -2.13, "HSE06-D3(BJ)": -2.19, "optB88-vdW": -2.3, "rev-vdW-DF2": -1.92, "ωB97M-V": -2.23, "r²SCAN+rVV10 on a finer k-mesh": -2.13}, "agreement": "The slab's 5 methods with dispersion agree on the sign, and span 0.38 eV, or 18% of r²SCAN+rVV10's value."}, {"quantity": "reaction energy with the by-product in the gas, from the reactants apart", "eV": {"r²SCAN+rVV10": -1.34, "HSE06-D3(BJ)": -1.52, "optB88-vdW": -1.52, "rev-vdW-DF2": -1.25, "ωB97M-V": -1.43, "r²SCAN+rVV10 on a finer k-mesh": -1.34}, "agreement": "The slab's 5 methods with dispersion agree on the sign, and span 0.27 eV, or 20% of r²SCAN+rVV10's value."}, {"quantity": "the same, with the product in its settled form", "eV": {"r²SCAN+rVV10": -1.51, "HSE06-D3(BJ)": -1.66, "optB88-vdW": -1.68, "rev-vdW-DF2": -1.41, "ωB97M-V": -1.52, "r²SCAN+rVV10 on a finer k-mesh": -1.51}, "agreement": "The slab's 5 methods with dispersion agree on the sign, and span 0.27 eV, or 18% of r²SCAN+rVV10's value."}, {"quantity": "desorption energy of the by-product, which includes the surface's relaxation afterwards, with no barrier searched for", "eV": {"r²SCAN+rVV10": 0.79, "HSE06-D3(BJ)": 0.67, "optB88-vdW": 0.79, "rev-vdW-DF2": 0.67, "ωB97M-V": 0.8, "r²SCAN+rVV10 on a finer k-mesh": 0.79}, "agreement": "The slab's 5 methods with dispersion agree on the sign, and span 0.13 eV, or 16% of r²SCAN+rVV10's value."}], "notes": ["In the potential, 1 of the 11 paths that were found reached the product with no saddle."], "states": [{"state": "the path's start", "is": "a minimum", "energy_eV": -1.4, "lengths_Å": {"H101–N127": 1.08, "Ta102–O100": 4.24, "O100–H101": 1.54, "Ta102–N127": 2.18}, "bonded_neighbours_Å": {"O100": "Si79 1.57", "H101": "N127 1.08", "Ta102": "N107 1.76, N136 1.95, N118 1.98, N127 2.18", "N127": "H101 1.08, C126 1.48, C128 1.48, Ta102 2.18"}, "bader_charges_e": {"O100": -1.57, "H101": 0.53, "Ta102": 2.46, "N127": -1.22, "sum over the atoms from the gas": 0.35}, "gap_eV": {"r²SCAN+rVV10": 4.23, "HSE06-D3(BJ)": 5.04}, "dipole_e_Å": 0.19}, {"state": "the saddle", "is": "a saddle", "energy_eV": -1.24, "lengths_Å": {"H101–N127": 1.07, "Ta102–O100": 3.28, "O100–H101": 1.55, "Ta102–N127": 2.21}, "angles_deg": {"O100–H101–N127": 157, "Ta102–N127–H101": 97, "H101–O100–Ta102": 50, "N127–Ta102–O100": 51}, "imaginary_wavenumber_per_cm": 35, "bonded_neighbours_Å": {"O100": "Si79 1.58", "H101": "N127 1.07", "Ta102": "N107 1.76, N136 1.95, N118 1.97, N127 2.21, C137 2.75", "N127": "H101 1.07, C128 1.47, C126 1.48, Ta102 2.21"}, "bader_charges_e": {"O100": -1.57, "H101": 0.52, "Ta102": 2.46, "N127": -1.22}, "gap_eV": {"r²SCAN+rVV10": 4.02, "HSE06-D3(BJ)": 4.79}, "dipole_e_Å": 0.38}, {"state": "the path's end", "is": "a minimum", "energy_eV": -2.13, "lengths_Å": {"H101–N127": 1.02, "Ta102–O100": 2.1, "O100–H101": 2.41, "Ta102–N127": 2.39}, "bonded_neighbours_Å": {"O100": "Si79 1.60, Ta102 2.10", "H101": "N127 1.02", "Ta102": "N107 1.77, N136 2.00, N118 2.01, N127 2.39, O100 2.10", "N127": "H101 1.02, C128 1.47, C126 1.47, Ta102 2.39"}, "bader_charges_e": {"O100": -1.56, "H101": 0.38, "Ta102": 2.58, "N127": -1.09}, "gap_eV": {"r²SCAN+rVV10": 3.03, "HSE06-D3(BJ)": 3.84}, "dipole_e_Å": 0.02}, {"state": "the surface after the step", "is": "a minimum", "lengths_Å": {"Ta102–O100": 2.01}, "bonded_neighbours_Å": {"O100": "Si79 1.61, Ta102 2.01", "Ta102": "N107 1.77, N118 1.97, N136 1.97, O100 2.01"}, "bader_charges_e": {"O100": -1.54, "Ta102": 2.53}, "gap_eV": {"r²SCAN+rVV10": 3.67, "HSE06-D3(BJ)": 4.49}, "band_edges_from_the_vacuum_eV": {"r²SCAN+rVV10": {"highest_filled": -5.32, "lowest_empty": -1.65}, "HSE06-D3(BJ)": {"highest_filled": -5.93, "lowest_empty": -1.44}}, "dipole_e_Å": -0.27}, {"state": "the leaving gas", "is": "a molecule of C₂H₇N", "lengths_Å": {"H101–N127": 1.01}, "bonded_neighbours_Å": {"H101": "N127 1.01", "N127": "H101 1.01, C128 1.45, C126 1.45"}, "bader_charges_e": {"H101": 0.34, "N127": -1.03}, "homo_lumo_gap_eV": {"r²SCAN+rVV10": 5.15, "HSE06-D3(BJ)": 5.61}}, {"state": "the settled product", "bonded_neighbours_Å": {"O100": "Si79 1.62, Ta102 1.98", "Ta102": "N107 1.76, N136 1.95, N118 2.03, O100 1.98"}, "bader_charges_e": {"O100": -1.52, "Ta102": 2.53}, "gap_eV": {"r²SCAN+rVV10": 4.25, "HSE06-D3(BJ)": 5.11}, "dipole_e_Å": -0.16}], "vibrations_at_its_top": {"method": "r²SCAN+rVV10, harmonic, with imaginary wavenumbers written as negative", "moving_atoms": "C10H28N4OTa", "zero_point_energy_less_the_reactants_eV": 0.12, "wavenumbers_per_cm": [3132, 3132, 3123, 3120, 3114, 3109, 3102, 3098, 3090, 3083, 3081, 3077, 3074, 3072, 3055, 3023, 3014, 3013, 3010, 3007, 3004, 3000, 2990, 2981, 2961, 2956, 2933, 2637, 1551, 1511, 1510, 1507, 1505, 1498, 1491, 1490, 1487, 1486, 1485, 1483, 1479, 1476, 1474, 1470, 1465, 1459, 1459, 1457, 1450, 1432, 1430, 1427, 1419, 1406, 1376, 1370, 1304, 1294, 1282, 1276, 1244, 1231, 1229, 1183, 1179, 1169, 1152, 1145, 1143, 1131, 1098, 1087, 1081, 1069, 1068, 1050, 1045, 1038, 980, 953, 941, 918, 918, 917, 852, 814, 573, 559, 554, 525, 509, 478, 430, 372, 365, 345, 325, 317, 313, 307, 306, 304, 299, 291, 274, 258, 244, 237, 229, 220, 217, 206, 193, 187, 177, 161, 151, 129, 112, 103, 90, 84, 76, 69, 63, 58, 47, 38, 26, 19, 14, -31]}, "positions_Å": {"the saddle": "Si79 11.21 6.55 14.86; O100 11.21 5.27 15.79; H101 11.30 5.08 17.33; Ta102 13.78 4.50 17.68; C103 16.16 7.51 17.06; C104 15.23 7.29 18.26; C105 16.05 7.23 19.55; C106 14.21 8.44 18.35; N107 14.52 6.05 18.08; H108 16.94 6.75 17.04; H109 16.64 8.49 17.11; H110 15.61 7.45 16.12; H111 16.61 8.16 19.68; H112 16.76 6.40 19.51; H113 15.40 7.10 20.41; H114 13.58 8.32 19.24; H115 14.73 9.40 18.41; H116 13.57 8.45 17.47; C117 14.50 1.86 18.81; N118 14.43 3.28 19.09; C119 15.14 3.61 20.31; H120 14.08 1.28 19.64; H121 13.94 1.59 17.91; H122 15.54 1.53 18.66; H123 15.07 4.68 20.50; H124 16.19 3.33 20.24; H125 14.70 3.07 21.16; C126 10.96 3.37 18.41; N127 11.65 4.67 18.24; C128 11.38 5.58 19.36; H129 11.08 2.76 17.52; H130 9.89 3.53 18.57; H131 11.37 2.84 19.27; H132 11.78 6.56 19.13; H133 10.30 5.66 19.53; H134 11.85 5.21 20.27; C135 15.76 4.08 15.23; N136 14.54 3.88 15.99; C137 13.69 2.80 15.52; H138 15.54 4.29 14.18; H139 16.33 4.91 15.65; H140 16.38 3.17 15.27; H141 12.83 2.65 16.19; H142 13.24 3.03 14.54; H143 14.22 1.85 15.46", "the surface after the step": "Si79 11.21 6.68 14.88; O100 11.28 5.50 15.98; Ta102 12.75 5.05 17.27; C103 15.33 7.99 18.05; C104 14.00 7.62 18.71; C105 14.22 7.33 20.20; C106 13.01 8.78 18.56; N107 13.47 6.45 18.08; H108 16.06 7.19 18.19; H109 15.74 8.90 18.50; H110 15.20 8.17 16.99; H111 14.67 8.20 20.69; H112 14.89 6.48 20.32; H113 13.27 7.11 20.69; H114 12.04 8.51 19.00; H115 13.39 9.68 19.06; H116 12.85 9.01 17.51; C117 11.27 2.75 18.28; N118 12.05 3.90 18.71; C119 12.20 3.95 20.15; H120 10.28 2.75 18.75; H121 11.11 2.76 17.19; H122 11.78 1.81 18.52; H123 12.79 4.82 20.44; H124 12.71 3.04 20.52; H125 11.22 4.00 20.65; C135 15.58 4.66 15.99; N136 14.22 4.23 16.24; C137 14.00 2.87 15.75; H138 15.80 4.65 14.91; H139 15.73 5.68 16.35; H140 16.31 4.00 16.48; H141 12.96 2.56 15.89; H142 14.22 2.81 14.68; H143 14.64 2.15 16.27"}, "notes_on_the_results": {"doubts": ["Another proposed path, which might be lower, came to nothing in DFT. The path has a hump, at which no saddle was found.", "At the saddle none of the step's own bonds is clearly forming or breaking: each is either well beyond a bond's length or little changed by the unstable mode, in which H133 moves most. So it's either a very loose saddle or that of another motion on the way, such as a group's turning. Values that rest on it are this path's, and a better path may lie lower."]}}, {"sort": "addition of the face's O–H to its tert-butylimido ligand", "equation": "O–H* + Ta(NtBu)(NMe₂)₃ → O–Ta(NHtBu)(NMe₂)₃*", "reacting_bonds": {"where_the_path's_search_began": "at an OH bonded to one Si, with that group's own hydrogen", "bonds_to_form": ["H99–N107", "Ta102–O98"], "bonds_to_break": ["O98–H99"]}, "outcome": "No barrier was found along this path. DFT followed it downhill to the reacted state. It starts 0.61 eV below the reactants apart, with the gas's nearest atom 2.8 Å from one of the surface's.", "reference": "Its energies count from another form of the surface, 0.02 eV below the prepared one in r²SCAN+rVV10.", "values": [{"quantity": "reaction energy with all the products on the surface, from the reactants apart", "eV": {"r²SCAN+rVV10": -2.49, "HSE06-D3(BJ)": -2.48, "optB88-vdW": -2.73, "rev-vdW-DF2": -2.28, "ωB97M-V": -2.54, "r²SCAN+rVV10 on a finer k-mesh": -2.5}, "agreement": "The slab's 5 methods with dispersion agree on the sign, and span 0.45 eV, or 18% of r²SCAN+rVV10's value."}], "states": [{"state": "the path's end", "is": "a minimum", "energy_eV": -2.49, "lengths_Å": {"H99–N107": 1.01, "Ta102–O98": 2.17, "O98–H99": 2.36}, "bonded_neighbours_Å": {"O98": "Si74 1.59, Ta102 2.17", "H99": "N107 1.01", "Ta102": "N127 1.96, N107 1.97, N136 1.98, N118 2.01, O98 2.17", "N107": "H99 1.01, C104 1.48, Ta102 1.97"}, "bader_charges_e": {"O98": -1.56, "H99": 0.38, "Ta102": 2.67, "N107": -1.27, "sum over the atoms from the gas": 0.46}, "gap_eV": {"r²SCAN+rVV10": 3.67, "HSE06-D3(BJ)": 4.49}, "dipole_e_Å": -0.09}]}], "rates": {"about": "Rates are by transition-state theory, from each named method's energies on r²SCAN+rVV10's structures, with a value for each temperature. The spread is the range of the methods' logarithms. rev-vdW-DF2 and optB88-vdW are close kin, so their agreement shows little. Gases are ideal, with their translation, rigid rotation, symmetry number and spin. Calculated vibrations are r²SCAN+rVV10's harmonic ones, of the whole molecule and of the surface's light atoms that it engages. A small imaginary one counts as real, and any under 50 cm⁻¹ is raised to that. Every site is taken to cover 0.2 nm², to match the calculated one, to ignore its neighbours and to trap each molecule that strikes it while it's empty. Desorption follows from that by detailed balance. “At once” marks a constant over kT/h, about 10¹³ s⁻¹, where this theory fails and no spread is given. A reaction's rate is how fast an unreacted site is converted for good, if that were its only reaction. A product can fall back until its by-product leaves, or until a further step uses it up, which is assumed to take a second. Only the time that a site spends unreacted is counted, so a rate can exceed that step's. A reaction with no barrier, whose product lies below the bound molecule, is taken straight from the gas, with no wait as that molecule, so its rate is an upper limit. The rate includes the wait for a molecule, so it can't exceed the collisions, and methods that all reach that limit may still differ on the barrier. Tunnelling, other conformers and a weakly bound molecule's free gliding are left out, so the spread isn't the whole error. These are single steps on an ideal face, and not rates of growth.", "celsius": [150, 250, 350, 450], "gas_pressure_Pa": 10, "log10_collisions_with_a_site_per_second": [4.1, 4.1, 4.0, 4.0], "the_whole_molecule": {"vibrations": "calculated", "entropy_of_adsorption_J_per_mol_K_at_250_C_and_1_bar": -236, "desorption": {"log10_prefactor_per_second_at_250_C": 20.2, "arrhenius_activation_energy_eV_at_250_C": {"r²SCAN+rVV10": 1.33, "rev-vdW-DF2": 1.24, "optB88-vdW": 1.64, "HSE06-D3(BJ)": 1.45, "ωB97M-V": 1.3}, "log10_rate_constant_per_second": {"r²SCAN+rVV10": [4.3, 7.4, 9.4, 10.9], "rev-vdW-DF2": [5.4, 8.3, 10.2, 11.5], "optB88-vdW": [0.7, 4.4, 6.9, 8.7], "HSE06-D3(BJ)": [2.9, 6.3, 8.5, 10.1], "ωB97M-V": [4.6, 7.6, 9.6, 11.0], "spread": [4.7, 3.9, 3.3, 2.8]}}, "log10_share_of_sites_taken_if_it_did_not_react": {"r²SCAN+rVV10": [-0.4, -3.3, -5.4, -6.9], "rev-vdW-DF2": [-1.4, -4.2, -6.1, -7.5], "optB88-vdW": [0.0, -0.5, -2.9, -4.7], "HSE06-D3(BJ)": [0.0, -2.2, -4.4, -6.1], "ωB97M-V": [-0.6, -3.5, -5.6, -7.0], "spread": [1.4, 3.7, 3.2, 2.8]}}, "reactions": [{"equation": "O–H* + Ta(NtBu)(NMe₂)₃ → O–Ta(NtBu)(NMe₂)₂* + HNMe₂", "vibrations": "calculated", "over_its_transition_state_from_the_bound_molecule": {"log10_prefactor_per_second_at_250_C": 12.2, "arrhenius_activation_energy_eV_at_250_C": {"r²SCAN+rVV10": 0.24, "rev-vdW-DF2": 0.19, "optB88-vdW": 0.2, "HSE06-D3(BJ)": 0.21, "ωB97M-V": 0.21}, "log10_rate_constant_per_second": {"r²SCAN+rVV10": [9.2, 9.8, 10.2, 10.4], "rev-vdW-DF2": [9.8, 10.3, 10.6, 10.8], "optB88-vdW": [9.7, 10.2, 10.5, 10.7], "HSE06-D3(BJ)": [9.6, 10.1, 10.4, 10.7], "ωB97M-V": [9.6, 10.1, 10.4, 10.6], "spread": [0.6, 0.5, 0.4, 0.4]}}, "log10_reverse_rate_constant_per_second": {"r²SCAN+rVV10": [2.8, 4.8, 6.1, 7.1], "rev-vdW-DF2": [4.8, 6.4, 7.5, 8.3], "optB88-vdW": [4.9, 6.5, 7.5, 8.3], "HSE06-D3(BJ)": [3.8, 5.6, 6.8, 7.7], "ωB97M-V": [1.7, 3.9, 5.4, 6.5], "spread": [3.2, 2.6, 2.1, 1.8]}, "desorption_of_its_by_product": {"log10_prefactor_per_second_at_250_C": 18.3, "arrhenius_activation_energy_eV_at_250_C": {"r²SCAN+rVV10": 0.66, "rev-vdW-DF2": 0.54, "optB88-vdW": 0.66, "HSE06-D3(BJ)": 0.54, "ωB97M-V": 0.67}, "log10_rate_constant_per_second": {"r²SCAN+rVV10": [10.4, 11.9, 12.9, "at once"], "rev-vdW-DF2": [11.8, 13.0, "at once", "at once"], "optB88-vdW": [10.4, 11.9, 12.9, "at once"], "HSE06-D3(BJ)": [11.8, 13.0, "at once", "at once"], "ωB97M-V": [10.3, 11.8, 12.8, "at once"], "spread": [1.5, 1.2, null, null]}}, "log10_chance_that_a_colliding_molecule_reacts_before_it_leaves": {"r²SCAN+rVV10": [0.0, 0.0, -0.1, -0.6], "rev-vdW-DF2": [0.0, 0.0, -0.1, -0.8], "optB88-vdW": [0.0, 0.0, 0.0, 0.0], "HSE06-D3(BJ)": [0.0, 0.0, 0.0, -0.1], "ωB97M-V": [0.0, 0.0, -0.1, -0.5], "spread": [0.0, 0.0, 0.1, 0.8]}, "log10_rate_per_site_per_second_if_it_were_the_only_reaction": {"r²SCAN+rVV10": [4.1, 4.1, 4.0, 3.4], "rev-vdW-DF2": [4.1, 4.1, 3.9, 3.2], "optB88-vdW": [4.1, 4.1, 4.0, 4.0], "HSE06-D3(BJ)": [4.1, 4.1, 4.0, 3.9], "ωB97M-V": [4.1, 4.1, 4.0, 3.5], "spread": [0.0, 0.0, 0.1, 0.8]}}, {"equation": "O–H* + Ta(NtBu)(NMe₂)₃ → O–Ta(NHtBu)(NMe₂)₃*", "note": "No barrier was found on the path to its product. By r²SCAN+rVV10 at 350 °C its product mostly falls back, so its rate rests on the assumed further step, and would be higher if that is quicker.", "vibrations": "calculated", "log10_rate_of_first_reaching_its_product_per_site_per_second": {"r²SCAN+rVV10": [4.1, 4.1, 4.0, 4.0], "rev-vdW-DF2": [4.1, 4.1, 4.0, 4.0], "optB88-vdW": [4.1, 4.1, 4.0, 4.0], "HSE06-D3(BJ)": [4.1, 4.1, 4.0, 4.0], "ωB97M-V": [4.1, 4.1, 4.0, 4.0], "spread": [0.0, 0.0, 0.0, 0.0]}, "log10_rate_per_site_per_second_if_it_were_the_only_reaction": {"r²SCAN+rVV10": [4.1, 4.1, 1.9, -0.7], "rev-vdW-DF2": [4.1, 3.3, 0.1, -2.3], "optB88-vdW": [4.1, 4.1, 3.6, 0.9], "HSE06-D3(BJ)": [4.1, 4.1, 1.8, -0.8], "ωB97M-V": [4.1, 4.1, 2.2, -0.4], "spread": [0.0, 0.8, 3.5, 3.2]}}]}, "run_times": ["placing of the adsorbate's starts, by geometry alone: 8 s on 4 vCPUs (Intel Xeon).", "relaxations with a learned potential, and not DFT, 2 runs (143 atoms): 2 to 43 s each on one shared H100.", "anneals by molecular dynamics, and relaxations with a learned potential, and not DFT, 4 runs (133 to 143 atoms): 20 to 76 s each on one shared H100.", "search for poses with the learned potential PET-MAD-S 1.6.0 and D3 (143 atoms): 2,693 s on 16 vCPUs (AMD EPYC).", "r²SCAN+rVV10 relaxation, with the learned potential PET-MAD choosing the steps, 15 runs (101 to 143 atoms): 36 to 307 s each on 16 vCPUs (AMD EPYC, Intel Xeon).", "r²SCAN+rVV10 single point, with a search for lower electronic states, 22 runs (101 to 143 atoms): 47 to 462 s each on 16 vCPUs (AMD EPYC, Intel Xeon).", "r²SCAN+rVV10 relaxation of a molecule in the DFT code, with the learned potential PET-MAD choosing the steps (42 atoms): 170 s on 16 vCPUs (AMD EPYC).", "r²SCAN+rVV10 single point of a molecule in the DFT code, with a search for lower electronic states, 2 runs (42 atoms): 110 to 166 s each on 16 vCPUs (Intel Xeon).", "search for the step's paths with the learned potential PET-MAD and D3(BJ), 2 runs (143 atoms): 4,813 to 9,429 s each on 16 vCPUs (AMD EPYC, Intel Xeon).", "first guesses at the step's saddles with the learned potential PET-MAD and D3(BJ), 2 runs (143 atoms): 835 to 1,447 s each on 16 vCPUs (AMD EPYC).", "searches for saddles and their ends with a learned potential, and not DFT, 6 runs (143 atoms): 30 to 266 s each on one shared H100.", "turning groups about their bonds, with no energies, 2 runs: 3 to 4 s each on 4 vCPUs (AMD EPYC).", "checks of the proposed structures with the learned potential PET-MAD and D3(BJ), 2 runs (143 atoms): 459 to 562 s each on 8 vCPUs (AMD EPYC).", "r²SCAN+rVV10 search for saddles and their ends in the DFT code, with the learned potential PET-MAD choosing the steps, 3 runs (143 atoms): 879 to 5,354 s each on 32 vCPUs (AMD EPYC).", "r²SCAN+rVV10 relaxation of a molecule in the DFT code, with the learned potential PET-MAD choosing the steps (10 atoms): 35 s on 8 vCPUs (Intel Xeon).", "r²SCAN+rVV10 single point of a molecule in the DFT code, with a search for lower electronic states, 2 runs (10 atoms): 46 to 66 s each on 8 vCPUs (Intel Xeon).", "rev-vdW-DF2 single point, with a search for lower electronic states, 5 runs (101 to 143 atoms): 30 to 129 s each on 16 vCPUs (AMD EPYC, Intel Xeon).", "optB88-vdW single point, with a search for lower electronic states, 5 runs (101 to 143 atoms): 29 to 138 s each on 16 vCPUs (AMD EPYC, Intel Xeon).", "HSE06-D3(BJ) single point, with a search for lower electronic states, 4 runs (101 to 143 atoms): 145 to 605 s each on 16 vCPUs (AMD EPYC, Intel Xeon).", "ωB97M-V single point, with a search for lower electronic states, 2 runs (101 to 133 atoms): 444 to 713 s each on 16 vCPUs (AMD EPYC).", "rev-vdW-DF2 single point of a molecule in the DFT code, with a search for lower electronic states (42 atoms): 83 s on 16 vCPUs (Intel Xeon).", "optB88-vdW single point of a molecule in the DFT code, with a search for lower electronic states (42 atoms): 38 s on 16 vCPUs (AMD EPYC).", "HSE06-D3(BJ) single point of a molecule in the DFT code, with a search for lower electronic states (42 atoms): 77 s on 16 vCPUs (AMD EPYC).", "ωB97M-V single point of a molecule in the DFT code, with a search for lower electronic states (42 atoms): 281 s on 16 vCPUs (AMD EPYC).", "rev-vdW-DF2 single point of a molecule in the DFT code, with a search for lower electronic states (10 atoms): 28 s on 8 vCPUs (Intel Xeon).", "optB88-vdW single point of a molecule in the DFT code, with a search for lower electronic states (10 atoms): 26 s on 8 vCPUs (Intel Xeon).", "HSE06-D3(BJ) single point of a molecule in the DFT code, with a search for lower electronic states (10 atoms): 40 s on 8 vCPUs (Intel Xeon).", "ωB97M-V single point of a molecule in the DFT code, with a search for lower electronic states (10 atoms): 98 s on 8 vCPUs (Intel Xeon).", "HSE06-D3(BJ) single point, with a search for lower electronic states (101 atoms): 13 s on one H200.", "ωB97M-V single point, with a search for lower electronic states (101 atoms): 31 s on one H200.", "rev-vdW-DF2 single points on 4 structures in the DFT code, with a search for lower electronic states (143 atoms): 244 s on 16 vCPUs (AMD EPYC).", "optB88-vdW single points on 4 structures in the DFT code, with a search for lower electronic states (143 atoms): 225 s on 16 vCPUs (AMD EPYC).", "HSE06-D3(BJ) single points on 4 structures in the DFT code, with a search for lower electronic states (143 atoms): 3,719 s on 16 vCPUs (Intel Xeon).", "ωB97M-V single points on 4 structures in the DFT code, with a search for lower electronic states (143 atoms): 6,453 s on 16 vCPUs (Intel Xeon).", "r²SCAN+rVV10 single points on 4 structures in the DFT code, with a search for lower electronic states (143 atoms): 2,819 s on 16 vCPUs (Intel Xeon).", "rev-vdW-DF2 single points on 3 structures in the DFT code, with a search for lower electronic states (143 atoms): 516 s on 16 vCPUs (Intel Xeon).", "optB88-vdW single points on 3 structures in the DFT code, with a search for lower electronic states (143 atoms): 195 s on 16 vCPUs (AMD EPYC).", "HSE06-D3(BJ) single points on 3 structures in the DFT code, with a search for lower electronic states (143 atoms): 622 s on 16 vCPUs (AMD EPYC).", "ωB97M-V single points on 3 structures in the DFT code, with a search for lower electronic states (143 atoms): 5,177 s on 16 vCPUs (Intel Xeon).", "r²SCAN+rVV10 single points on 3 structures in the DFT code, with a search for lower electronic states (143 atoms): 1,005 s on 16 vCPUs (Intel Xeon).", "a run of the DFT code that needed more memory, 2 runs (143 atoms): 906 to 1,737 s each on 16 vCPUs (AMD EPYC, Intel Xeon).", "ωB97M-V single point, with a search for lower electronic states, 2 runs (143 atoms): 1,069 to 1,076 s each on 32 vCPUs (Intel Xeon).", "r²SCAN+rVV10 force constants by finite differences in the DFT code, 24 runs (42 to 143 atoms): 56 to 2,770 s each on 16 vCPUs (AMD EPYC, Intel Xeon).", "r²SCAN+rVV10 force constants by finite differences in the DFT code (10 atoms): 726 s on 8 vCPUs (Intel Xeon).", "r²SCAN+rVV10 search for saddles and their ends in the DFT code, with the learned potential PET-MAD choosing the steps (143 atoms): 1,309 s on 16 vCPUs (Intel Xeon)."]}